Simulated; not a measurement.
{"formula": "MgO", "space_group": "Fm-3m", "property": "doping limits", "method": {"name": "r²SCAN supercells of the charged native defects, at one k-point, corrected for their size, and set against HSE06's band edges, with the energies of some that come near setting a limit from a larger supercell of 160 atoms", "program": "VASP 6.6.1, with our DFT code for the band edges and the permittivity, and pydefect 0.10.1 for the correction", "known_error": "Where two crystals' limits differed by 0.75 eV or more, the one with the lower value had reached the higher measured carrier density in 26 of 26 p-type pairs, mostly against three oxides, and 36 of 47 n-type ones, and in wide gaps the limits can be too hopeful by 0.7 eV or more."}, "notes": ["The limits are from vacancies of Mg and O; interstitial Mg and O; the antisites O on Mg and Mg on O. Net charges are in brackets, with any spin. With its electrons paired, each is taken at its usual charges, or, if it has none, at growing charges of both signs, up to one that is too great for it, and beyond 4 only as far as its ions' full charges lead. Unpaired electrons are tried where one of those states has a level for them. A listed state needn't be the defect's stable one anywhere in the gap, and at a high charge may include carriers that the host traps beside it. The supercell has 78 atoms, and its images lie 9.9 Å apart. There, at one mean-value k-point, away from Γ, VASP relaxed 37 defect structures with PBEsol, and then, with r²SCAN, each defect's best at each charge that it held. A relaxation stops, often at its first step in the second functional, once it is predicted to gain under 4 meV more in the first or 8 meV in the second, and that gain is counted. One that runs out of steps may have up to 50 meV left. The size correction (after Kumagai and Oba) uses a static permittivity of 9.8.", "A limit is the Fermi level at which the first of these native defects costs nothing, and says nothing of whether a dopant dissolves or is shallow.", "The remaining notes are on the crystal's structure and ground state.", "The gap in r²SCAN is typically 20 to 30% too narrow, by our tests."], "caution": "Some of these results are doubtful; see the notes after them.", "structure": {"cell": {"a": 4.204}, "sites": [["Mg", "4a", 0, 0, 0], ["O", "4b", 0.5, 0.5, 0.5]], "relaxed_in": "r²SCAN", "starting_structure": "a measured one from the Crystallography Open Database"}, "values": {"host_band_gap_eV": 6.54, "p_type_limit_above_valence_band_eV": 0.11, "n_type_limit_below_conduction_band_eV": 0.57, "growth_for_these_limits": "the best for each doping", "are_only_lower_bounds": true}, "ground_state": {"method": "r²SCAN", "program": "our DFT code", "energy_above_hull_meV_per_atom": 0, "magnetic_order": "none"}, "notes_on_the_results": {"notes": ["Aligned by the mean electrostatic potential, HSE06's valence-band top lies 0.84 eV below r²SCAN's, and its conduction-band bottom 0.04 eV above r²SCAN's, whose gap is 5.66 eV with the supercell's settings. The chemical potentials are bounded by the crystal's competing phases, calculated in our DFT code with r²SCAN at 0 K, and by O₂ at 1000 K and 1 bar, with free energies from CODATA and the NIST-JANAF tables. Any lower form of its own formula is ignored.", "With r²SCAN, VASP also relaxed the defects that come within 0.2 eV of setting a limit in a larger supercell, of 160 atoms whose images lie 12.6 Å apart, and corrected them likewise. That changed their energies by +0.03 eV for the O vacancy (2+) and −0.11 eV for the Mg vacancy (2−). The results include those changes, while the structures and the other defects' energies are the first cell's. The first cell alone gave a p-type limit of 0.13 eV and an n-type limit of 0.51 eV. In our tests, doubling the cell once more moved such defects' pinning levels by 0.03 eV on average, either way, and by 0.16 at most.", "p-type limit: 0.11 eV, counted from the valence-band top into the gap. With the Fermi level there, the O vacancy (2+) costs nothing. This is in the growth that favours p-type doping most, with chemical potentials, counted from the elements at 0 K, of −4.85 eV for Mg and −1.10 eV for O, in equilibrium with O₂ gas at 1000 K and 1 bar.", "In that growth, with the Fermi level at the valence-band top, the formation energies, in the order in which the donors would pin it, are −0.22 eV for the O vacancy (2+), 6.40 eV for Mg on O (4+), 4.13 eV for interstitial Mg (2+), 2.35 eV for the O vacancy (+, spin 1/2), 7.12 eV for Mg on O (3+, spin 1/2), 5.64 eV for O on Mg (2+), 9.34 eV for Mg on O (2+), 5.69 eV for O on Mg (+, spin 1/2), 10.32 eV for interstitial Mg (+, spin 1/2) and 14.99 eV for Mg on O (+, spin 1/2). Around the O vacancy (2+), its 6 nearest Mg (at first 2.10 Å away) move about 0.2 Å outwards.", "n-type limit: 0.57 eV, counted from the conduction-band bottom into the gap. With the Fermi level there, the Mg vacancy (2−) costs nothing. This is in the growth that favours n-type doping most, with chemical potentials, counted from the elements at 0 K, of 0.00 eV for Mg and −5.95 eV for O, in equilibrium with elemental Mg.", "In that growth, with the Fermi level at the conduction-band bottom, the formation energies, in the order in which the acceptors would pin it, are −1.14 eV for the Mg vacancy (2−), 6.06 eV for O on Mg (4−), 6.47 eV for O on Mg (3−, spin 1/2), 5.66 eV for interstitial O (2−), 7.34 eV for O on Mg (2−), 15.78 eV for Mg on O (4−), 14.11 eV for Mg on O (3−, spin 1/2), 4.74 eV for the Mg vacancy (−, spin 1/2), 12.79 eV for Mg on O (2−), 7.16 eV for interstitial O (−, spin 1/2), 11.42 eV for O on Mg (−, spin 1/2) and 11.92 eV for Mg on O (−, spin 1/2). Where a defect costs more at a greater charge, by these energies it never takes that charge with the Fermi level in the gap. Around the Mg vacancy (2−), its 6 nearest O (at first 2.10 Å away) move about 0.15 Å outwards.", "HSE06 often falls short in a gap this wide. DD-RSH-CAM, a hybrid whose exact exchange follows the crystal's screening in r²SCAN, puts the band edges 8.6 eV apart, by our DFT code and without spin–orbit coupling. In oxides that is often 0.5 eV or more too wide. With its edges in place of HSE06's, the same defects would give a p-type limit of 1.64 eV and an n-type limit of 1.07 eV. In our tests on four oxides and nitrides, published n-type limits lay within about 0.2 eV of DD-RSH-CAM's, and three p-type ones between the two hybrids'.", "O on Mg (4+) and O on Mg (3+) are left out, since each doesn't hold that charge here, and takes electrons from the valence band or from distant atoms. Whether a defect holds a charge was tested only in PBEsol or r²SCAN, so a state that is left out might be held with the Fermi level between r²SCAN's band edge and HSE06's. The p-type limit lies beyond r²SCAN's own band edge, so such a state could pin the Fermi level sooner. A hole or an electron in a wide orbital that is made of a band's own states is taken to move with that band's edge from r²SCAN to HSE06. The formation energies above include that change, which is 0.04 eV for interstitial Mg (+, spin 1/2) and 0.84 eV for the Mg vacancy (−, spin 1/2).", "A self-trapped hole in the perfect crystal, which isn't counted here, costs nothing with the Fermi level 0.33 eV above the valence-band top, so by this method it pins the Fermi level there first.", "The remaining notes are on the crystal's structure and ground state.", "Learned potentials relaxed some other structures of this formula and put them higher, and DFT didn't calculate them, so one may still be lower."]}, "run_times": {"this_property": ["Our DFT code, r²SCAN single point (2 atoms, 8×8×8 k-mesh): 4 s on 4 vCPUs (Intel Xeon).", "Our DFT code, HSE06 single point (2 atoms, 7×7×7 k-mesh): 2 s on 16 vCPUs (Intel Xeon).", "Our DFT code, r²SCAN single point with band energies (2 atoms, 10×10×10 k-mesh, bands at 4 k-points): 6 s on 4 vCPUs (Intel Xeon).", "Our DFT code, r²SCAN DFPT Γ-point phonons, permittivity and Born charges with their ground state (2 atoms, 8×8×8 k-mesh, 8×8×8 k-mesh for the density and further k-points of its own for the field's response): 7 s on 4 vCPUs (Intel Xeon).", "pydefect, finite-size charge corrections, 61 runs: 2 to 3 s each on 4 vCPUs, summing to 2.4 min.", "Our DFT code, r²SCAN DFPT permittivity and Born charges with their ground state (2 atoms, 8×8×8 k-mesh, 8×8×8 k-mesh for the density and further k-points of its own for the field's response): 7 s on 4 vCPUs (Intel Xeon).", "Our DFT code, RPA@r²SCAN dielectric matrix at one q-point with its ground state (2 atoms, 3×3×3 k-mesh, 167 empty bands, 150 eV screening cutoff): 1 s on 4 vCPUs (Intel Xeon).", "Our DFT code, DD-RSH-CAM single point (2 atoms, 7×7×7 k-mesh): 2 s on 16 vCPUs (Intel Xeon).", "Its runs, timed or not, include those on the perfect crystal, and any on an element, but not those behind its hull of competing phases."]}}